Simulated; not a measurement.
{"film": "amorphous In–Ga–Zn oxide (In:Ga:Zn = 2:3:1)", "defect": "one Cl in place of an O", "series": "Cl atoms in place of O in amorphous In–Ga–Zn oxide (In:Ga:Zn = 2:3:1), from site to site", "method": "Plane-wave PAW DFT in our DFT code, at the one k-point (¼, ¼, ¼) and at the film's own fixed lattice. r²SCAN found the structures, with the middle of a smooth cutoff at 330 eV in the searches and then at 540 eV. HSE06, DD-PBE0 and HISS are single points at those structures, at 510 eV. DD-PBE0 has 1/ε∞ = 0.282 of exact exchange, by the film's calculated ε∞, and HISS is a double range-separated hybrid. An even number of electrons was relaxed without spin, and then tested for a lower magnetic state in r²SCAN, but not in the hybrids. \"HSE06, relaxed\" is no single point, but has each structure converged again in HSE06. At each charge DFT relaxed starting structures about the site. Where a first round of those gave a form of the wanted sort, with an even number of electrons, a learned potential proposed more. The lowest form of that sort was taken, which needn't be the lowest in the cell. Where hops were searched, it then settled, step by step, into any lower minimum that it reaches with its charge kept, either over less than 0.2 eV or, if that minimum is no hop away, by a way no higher than its lowest hop. The film wasn't annealed about it. At +1 it's the ion Cl⁻ at the chosen O's site, or within 2.5 Å of it. At −1, r²SCAN searched for a form that traps two further electrons on metals, of which one lies within 4.2 Å of that site or of the ion. Where there is none, or the level (+1/−1) lies over the conduction edge, it's a shallow donor as far as this search shows, and any such trap is at most metastable. Its starts had the ion at or beside its site, so that form and level are for an ion that has had no time to diffuse away. Parting into a neutral vacancy and a distant ion is often lower, and is estimated apart, where both were calculated. That adds the vacancy's formation energy to that of the added ion that is its cell's lowest in r²SCAN, with no interaction or barrier. Charge 0 wasn't searched, since all three traps of one electron that we tested gave it to the band in a larger cell. A formation energy has the Fermi level at the same method's conduction edge, counts Cl from ½Cl₂ and O from ½O₂ at rest, and has Kumagai and Oba's correction for a charge's images. A level (q/q′) is the Fermi level at which those charges' lowest forms tie. Unless they say otherwise, levels are counted from the same method's conduction edge in the perfect cell, with its atoms at rest, so a positive one is in the band. The valence edge is that cell's highest filled level, and a level under it means that the holes would rather be in the band. Two charges' forms may lie at different places, and what is calculated from both then includes the energy of that move. The edges are from a 2×2×2 mesh through Γ. Electrons that spread over more than a quarter of the atoms are the band's, and give no value. Atoms' charges and spins, lengths and harmonic wavenumbers are r²SCAN's, the last with all but the defect's own atoms held. A free energy adds the ideal gases, those atoms' modes and an O₂'s spin states, less the chosen O's three modes for each O of the film that those atoms include or replace, and no other change in the film's vibrations or edges. To see whether the glass itself had relaxed, each of r²SCAN's forms was undone and relaxed, which can miss a gain. A form one hop away wasn't, and may include one. It's the end of a hop that was recorded, and others may end lower. In, Ga and Zn count as bonded to O, F or N within 2.65, 2.35 and 2.5 Å, and to Cl within 0.35 more. Two anions are bonded within 2.1 Å, or 2.3 with Cl. A metal's count of O leaves out an added O₂. Its bond to O is broken or made if it passes that length by 0.15 Å on both sides. Coordinates are in Å from the middle of the defect's anions, or from the O that has most of a lone hole, as are a form's distances to the chosen site and to other forms. The film's change leaves out any atom that is added or taken out, with its bonds.", "film's_making": "The film is modelled by 8 cubic, periodic and stoichiometric cells of 174 atoms, with no surface and no hydrogen of their own. A learned potential cooled each from a melt, at 10 K/ps from 1,900 to 700 K, at no pressure. r²SCAN relaxed the cells to zero pressure, though a cube keeps a shear stress of about 1 GPa, and aged them: it put a vacancy (neutral, and +2) or a proton at each O, or a hydride beside each metal atom, relaxed, undid that and relaxed again, and kept any form that was over 0.04 eV lower with no O–O or metal–metal bond. A wider search can still find lower ones. A sputtered or ALD film isn't made so, and its structure may differ.", "known_errors": "At 30 sites of ten such defects in three compositions, r²SCAN's search was repeated with up to twice the starts and other random shakes. Of their 55 forms, 51 kept their energy within 0.05 eV. The other four differed by 0.3 to 0.5 eV (20 to 35% of r²SCAN's mean gap), two each way, so a search can miss a lower form. The two that fell were among the five traps beside F or Cl, so the level (+1/−1) may well be too high, there by 0.15 eV. In cells four times as large, relaxed again in r²SCAN at the lower cutoff and with no new search, 55 formation energies moved by 0.13 eV, and 39 levels by 0.12 (root mean squares; both about 9% of that gap). Those of charged added O, of two holes and of two trapped electrons moved by up to 0.5. At the same structures, 16 r²SCAN levels differed in VASP by 0.04 eV, and 47 formation energies by 0.08 (root mean squares; 3 and 6% of that gap). At 15 sites this defect's formation energy at +1 was higher there, by 0.13 eV (9%) on average, for a reason that we haven't traced. From each method's conduction edge, 27 two-electron levels of added O, and of N, F or Cl in an O's place, lay on average 0.60 eV higher in r²SCAN than in the RPA with G₀W₀'s edge, and 0.42 higher in HSE06 (20 and 14% of G₀W₀'s gap). DD-PBE0's and HISS's differed from the RPA's by 2 and 4% of it (root mean squares).", "lab_check": "No energy or level of this defect in an amorphous film was compared with a measurement, so those and their trends with composition are unchecked. In crystals, the enthalpies of making ZnCl₂, GaCl₃ and InCl₃ from their metals' oxides and Cl₂, with O₂ given off, were compared with measured ones, at 298 K and with r²SCAN's harmonic modes. HSE06's were 0.06 eV off for each Cl (a root mean square; 25% of these small enthalpies), within our bar of 0.2 eV, r²SCAN's 28%, DD-PBE0's 24% and HISS's 9%. HSE06's changes between metals were off by 12% of the measured changes, within our bar of 50%. None has dispersion, which would lower these open crystals, so errors may cancel there. HSE06's gap of amorphous InGaZnO₄ is 21% under measured ones, and DD-PBE0's and HISS's are 8 to 9% over.", "cell": {"atoms": "In24 Ga36 Zn12 O102", "side_Å": 12.95, "film's_density_g/cm³": 5.81}, "site": "cell 3, site 127 (InGa2Zn), an O that was chosen at random, apart from its cell's others", "that_O_in_the_perfect_film": {"its_metals_(and_how_many_O_each_has)": "Ga at 1.88 Å (4 O), Ga at 2.02 Å (5 O), Zn at 2.12 Å (4 O), In at 2.22 Å (6 O)", "Bader_charge_e": -1.31, "electron's_potential_energy_over_the_mean_at_O_eV": -0.38, "atoms_within_3.5_Å_of_it_xyz": "O 0.00 0.00 0.00; Ga -1.67 -0.01 -0.87; Ga 0.04 1.75 1.01; Zn -0.56 -0.99 1.79; In 1.38 -1.21 -1.25; O -0.28 0.77 2.55; O -1.41 2.35 -0.10; O -2.77 0.27 0.64; O 0.28 -2.87 -0.48; O 1.68 2.51 0.38; O 2.51 0.52 -1.70; O 0.01 -1.09 -2.90; O -2.52 -1.61 -1.13; O -1.97 1.04 -2.39; O 0.82 -2.25 2.32; O 0.47 2.25 -2.45; Ga 2.01 2.29 -1.48; O 2.72 -2.03 0.17"}, "cell's_gap_eV": {"r²SCAN": 1.6, "HSE06": 2.73, "DD-PBE0": 3.75, "HISS": 3.66, "HSE06, relaxed": 2.84}, "calculated_static_permittivity_in_the_correction": 12.9, "charges": [{"charge": "+1", "starting_structures": "26", "it_is": "a chloride ion", "its_anions": [{"atom": "Cl", "its_metals_(and_how_many_O_each_has)": "Ga at 2.32 Å (4 O), In at 2.55 Å (5 O), Zn at 2.57 Å (4 O)", "Bader_charge_e": -0.64}], "from_the_chosen_site_Å": 1.34, "film's_change": {"furthest_move": "Zn by 1.55 Å", "move_over_0.5_Å": "2 Zn, 10 O, 1 In and 4 Ga", "bonds_broken": "3 In–O, 3 Ga–O and 2 Zn–O", "bonds_made": "2 In–O, 6 Ga–O and 3 Zn–O"}, "atoms_within_3.5_Å_xyz": "Cl 0.00 0.00 0.00; Ga -1.37 1.80 0.53; In 0.32 -1.52 -2.02; Zn -1.86 -1.11 1.39; O -1.70 0.75 2.01; O 0.16 2.73 -0.39; O 1.27 0.42 -2.52; O 1.61 -2.35 -0.48; O -0.36 -2.33 1.82; Ga 0.65 2.16 -2.14; O -3.08 -0.66 -0.14; O 2.06 -0.56 2.33; Zn 2.85 -1.22 0.65; O -0.90 -3.02 -1.07; O -1.43 -0.92 -2.98; Ga 0.20 -3.44 0.38", "its_own_atoms'_wavenumbers_cm⁻¹": [320, 234, 146], "formation_energy_eV": {"r²SCAN": 2.08, "HSE06": 2.24, "DD-PBE0": 2.59, "HISS": 2.42, "HSE06, relaxed": 2.33}, "of_which_the_images'_correction_in_r²SCAN_eV": 0.09, "to_add_for_a_free_energy_eV": {"against": "1 bar of Cl₂ and 0.2 bar of O₂"}}, {"charge": "−1", "starting_structures": "46, of which 30 shared their charge with a band, or had no bond to hold it", "it_is": "a chloride ion, with two electrons trapped near it", "its_anions": [{"atom": "Cl", "its_metals_(and_how_many_O_each_has)": "Ga at 2.35 Å (4 O), Zn at 2.39 Å (3 O), In at 2.56 Å (5 O)", "Bader_charge_e": -0.66}], "trapped_electrons": {"of_the_highest_filled_level": "Ga with 3 O has 24% (and gains 0.72 e), In with 5 O has 14% (and gains 0.42 e)", "closest_of_those_metals": "Ga–In at 2.65 Å, against 3.47 in the perfect film"}, "from_the_chosen_site_Å": 0.3, "film's_change": {"furthest_move": "O by 1.69 Å", "move_over_0.5_Å": "2 O, 1 Ga, 1 In and 1 Zn", "bonds_broken": "2 In–O and 1 Ga–O", "bonds_made": "2 In–O, 2 Ga–O and 1 Zn–O"}, "atoms_within_3.5_Å_xyz": "Cl 0.00 0.00 0.00; Ga -0.23 2.04 1.14; Zn -1.01 -0.84 1.99; In 1.45 -1.40 -1.58; Ga -2.41 -0.62 -1.32; O -0.71 0.96 2.57; O -1.69 2.43 -0.05; O 2.34 0.57 -1.77; O -2.97 0.06 0.41; O 1.40 2.68 0.41; O 2.45 -1.85 0.21; O 0.43 -2.17 2.27; O 0.30 -3.07 -0.76; O -0.04 -1.07 -3.07; Ga 1.74 2.31 -1.48; O 0.19 2.27 -2.43; O -2.20 0.88 -2.49", "its_own_atoms'_wavenumbers_cm⁻¹": [326, 221, 151], "trapped_electrons'_Kohn–Sham_level_from_the_conduction_edge_eV": {"r²SCAN": -0.19, "HSE06": -0.76, "DD-PBE0": -1.65, "HISS": -1.29, "HSE06, relaxed": -0.86}, "formation_energy_eV": {"r²SCAN": 3.84, "HSE06": 3.81, "DD-PBE0": 3.4, "HISS": 3.69, "HSE06, relaxed": 3.8}, "of_which_the_images'_correction_in_r²SCAN_eV": 0.1, "to_add_for_a_free_energy_eV": {"against": "1 bar of Cl₂ and 0.2 bar of O₂"}}], "between_the_charges'_forms_in_r²SCAN_Å": {"+1 and −1": 1.1}, "levels_from_the_conduction_edge_eV": {"(+1/−1)": {"r²SCAN": 0.88, "HSE06": 0.79, "DD-PBE0": 0.41, "HISS": 0.63, "HSE06, relaxed": 0.73}}, "stablest_of_these_charges_at_the_conduction_edge,_before_any_hop": {"r²SCAN": "+1", "HSE06": "+1", "DD-PBE0": "+1", "HISS": "+1", "HSE06, relaxed": "+1"}, "those_methods_agree_on_it": true, "formation_energy_of_this_site's_bare_vacancy,_before_any_settling_elsewhere,_by_charge_eV": {"+2": {"r²SCAN": 3.55, "HSE06": 3.65, "DD-PBE0": 4.52, "HISS": 4.49, "HSE06, relaxed": 3.81}, "0": {"r²SCAN": 4.39, "HSE06": 4.11, "DD-PBE0": 4.17, "HISS": 4.47, "HSE06, relaxed": 4.12}}, "energy_of_filling_it_from_½Cl₂,_with_electrons_at_the_conduction_edge_eV": {"from charge 0 to +1": {"r²SCAN": -2.31, "HSE06": -1.87, "DD-PBE0": -1.57, "HISS": -2.05, "HSE06, relaxed": -1.79}, "from charge +2 to +1": {"r²SCAN": -1.47, "HSE06": -1.42, "DD-PBE0": -1.92, "HISS": -2.07, "HSE06, relaxed": -1.48}}, "if_it_parts_into_that_vacancy_and_a_distant_ion": {"added_ions_compared_in_this_cell": 1, "formation_energy_of_the_lowest_at_−1_eV": {"r²SCAN": -1.01, "HSE06": -0.85, "DD-PBE0": -1.36, "HISS": -1.51, "HSE06, relaxed": -0.88}, "its_sum_with_the_neutral_vacancy's_eV": {"r²SCAN": 3.38, "HSE06": 3.26, "DD-PBE0": 2.8, "HISS": 2.96, "HSE06, relaxed": 3.25}, "that_sum_over_the_searched_form_at_−1_eV": {"r²SCAN": -0.46, "HSE06": -0.56, "DD-PBE0": -0.6, "HISS": -0.73, "HSE06, relaxed": -0.55}, "level_(+1/−1)_with_that_sum,_from_the_conduction_edge_eV": {"r²SCAN": 0.65, "HSE06": 0.51, "DD-PBE0": 0.11, "HISS": 0.27, "HSE06, relaxed": 0.46}}, "notes": ["At charge +1, this is the form into which it settled while its hops were searched, 0.26 eV under the first search's lowest in r²SCAN. ", "At charge +1, the film doesn't go back once the defect is undone, but in r²SCAN stays 0.15 eV over where it began.", "At charge −1, in r²SCAN, the highest filled level lies over the conduction edge or within 0.3 eV of it, so in a larger cell the band may take its electrons.", "In r²SCAN, HSE06, DD-PBE0, HISS and relaxed HSE06 it's a shallow donor here, unless the ion can leave its site behind, and this form at −1 is at most metastable."], "note_on_the_runs": "A run of rough relaxations has up to four, with the time of all and the steps of the longest.", "run_times": ["rough r²SCAN relaxations of a search, in our DFT code, 37 runs (174 atoms): 134 to 2,612 s each on 4 vCPUs (AMD EPYC, AMD EPYC 9755, Intel Xeon).", "relaxations with a learned potential, and not DFT (174 atoms): 7 s on one shared H100.", "r²SCAN relaxation and single point, in our DFT code, 5 runs (174 atoms): 208 to 874 s each on 8 vCPUs (AMD EPYC, AMD EPYC 9755, Intel Xeon).", "single points in HSE06, DD-PBE0, HISS, with the search for lower states, in our DFT code, 4 runs (174 atoms): 41 to 50 s each on one H100.", "HSE06 relaxation and single point, in our DFT code, 4 runs (174 atoms): 23 to 25 s each on one H100.", "r²SCAN force constants by finite differences, in our DFT code, 4 runs (174 atoms): 174 to 321 s each on 8 vCPUs (AMD EPYC, AMD EPYC 9755).", "the molecule Cl₂ in each method, with its modes, in our DFT code (2 atoms): 702 s on 8 vCPUs (Intel Xeon).", "the molecule O₂ in each method, in our DFT code (2 atoms): 42 s on one H200.", "rough r²SCAN relaxations of a search, in our DFT code (174 atoms): 38 s on 8 vCPUs (AMD EPYC).", "single points in r²SCAN, HSE06, DD-PBE0, HISS, with the search for lower states, in our DFT code (174 atoms): 139 s on one H100.", "single points in HSE06, with the search for lower states, in our DFT code (174 atoms): 41 s on one H100."]}